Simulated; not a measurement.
{"formula": "Ag4Zn2Al3", "space_group": "C2/m", "property": "Bader charges", "method": {"name": "r²SCAN, with Bader's analysis of the density", "program": "our DFT code", "known_error": "In our tests on over 100 crystals, our DFT code's and VASP's mean charges of an element differed by 0.01 e in the median, and by about 0.3 e at most, in perchlorates, where our DFT code's match a calculation with all the electrons."}, "notes": ["Sites are numbered by element in the order of the structure's list, and are given only where an element's atoms differ by 0.05 e or more.", "A Bader charge is not an oxidation state: in a salt it's usually smaller, and in an alloy it also counts how the atoms share the space.", "Our own script averages the atoms' charges, and gives any maximum of the density on a bond between two like atoms of a non-metal or metalloid to those atoms.", "Electrons between the atoms, as in an electride, count as an atom's unless the density has a maximum there."], "values": {"mean_charges_e": {"Ag": -0.79, "Zn": 0.03, "Al": 1.04}, "charges_of_unlike_sites_e": {"Al1": 0.97, "Al2": 1.07}, "mean_basin_volumes_Å3": {"Ag": 20.2, "Zn": 15.3, "Al": 11.6}}, "structure": {"cell": {"a": 9.02, "b": 2.951, "c": 11.254, "beta": 102.39}, "sites": [["Ag", "4i", 0.1199, 0, 0.4362], ["Ag", "4i", 0.3099, 0, 0.1092], ["Zn", "4i", 0.386, 0, 0.7799], ["Al", "2a", 0, 0, 0], ["Al", "4i", 0.3717, 0, 0.3459]], "relaxed_in": "r²SCAN", "starting_structure": "a calculated one from the Alexandria database"}, "ground_state": {"method": "r²SCAN", "program": "our DFT code", "energy_above_hull_meV_per_atom": 38, "magnetic_order": "none"}, "run_times": {"this_property": ["Our DFT code, r²SCAN single point with Bader charges (9 atoms, 768 k-points): 13 s on 16 vCPUs (AMD EPYC)."]}}